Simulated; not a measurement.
{"subject": "A step of wet etching: the Si–N bond of Si(NH₂)₃–NHSi(CH₃)₃, attacked in water by F⁻, with 3 further water molecules", "context": "The cluster is a free molecule that stands for one site of SiCN, with no lattice to hold it. The etchant is met in ammonium fluoride and buffered HF. Clusters and etchants are crossed systematically, so this needn't be a workable etch, and one step's rate isn't a film's etch rate.", "cluster_smiles": "C[Si](C)(C)[NH:2][Si:1](N)(N)N", "etchant_smiles": "[F-:3]", "numbered_atoms": "1 is the centre, 2 leaves it, and 3 or an atom like it attacks. Protons on N, O, S and halogens are free to move, so the names are of the starting forms.", "total_charge": -1, "method": {"search": "A learned potential (OrbMol-v2), with a correction for the solvent that we fitted to DFT, searched at random for the complexes, intermediates and saddles, with protons passing directly or by way of the other molecules. It kept only paths on which the named etchant breaks the named bond, though a water may bind the centre too, and which leave the cluster's other bonds whole. So an attack by another of the molecules, on another bond or on a capping group may be faster. Most of that search ran on a quicker network that we taught to copy the potential, which then refined the lowest. All structures are closed shells, so no path by way of radicals, or of the solid's own electrons and holes, was searched.", "structures_and_vibrations": "B3LYP-D4 in PySCF, in a C-PCM continuum of water with SMD's radii (but at least 2 Å for metals), then converged the lowest candidates, followed each saddle downhill to both its ends by relaxations in short steps, and gave the vibrations, by differences of its forces. Its basis is def2-SVP on H to F, and def2-TZVP on heavier atoms without the main groups' f functions, with diffuse functions on N, chalcogens and halogens. Every structure, vibration and energy here is from DFT or beyond. ", "energies": "Final energies are single points by PySCF, in the def2-TZVPD basis with density fitting, in SMD's continuum of water at 25 °C, with SMD18's radii for Br and I and at least 2 Å for each metal. Elements past Kr have def2's scalar-relativistic core potentials, and there is no other relativity, no spin–orbit coupling and no counterpoise correction. The second continuum is C-PCM, with 1.2 times the van der Waals radii (1.32 Å for H, and at least 2.4 Å for metals) and no surface tensions. The values in a vacuum are on the same structures. There most ions with two or more negative charges don't bind their last electrons, which only the basis holds in. CCSD(T) is a composite estimate of its basis limit in a vacuum, with ωB97M-V's solvation energy added: Hartree–Fock in quadruple zeta, MP2's correlation extrapolated from triple and quadruple zeta (both by PySCF), and Psi4's DLPNO-CCSD(T) less its local MP2 in triple zeta, with its normal cut-offs, but for a tight one on pairs and looser ones on triples. The bases are jun-cc-pV(n+d)Z for H, B to F and Al to Cl, cc-pwCVnZ for the d block, and aug-cc-pwCVnZ less its highest diffuse shell for the heavier p block, with core potentials from Cu on. The d block's outer cores and the heavier p block's d shells are correlated, and other cores are frozen. On 14 small reactions of ours, the local approximation was 0.014 eV (0.6% of their mean size) from canonical CCSD(T) on average, and at most 0.04 eV (3%), and bound every complex a little too weakly.", "charges_and_bond_orders": "Charges, Wiberg's bond orders (both in intrinsic atomic orbitals) and frontier levels are ωB97M-V's in SMD. Atoms are numbered by their lines in that point's own structure, and angles are in degrees.", "free_energies": "A free energy adds to each method's energy the zero-point and thermal terms of a rigid rotor and harmonic oscillator, with Grimme's free-rotor entropy for soft modes, at 1 mol/L. Each state is the lowest arrangement that was found for it, with no symmetry number or entropy of conformers, so values are for one bond. Changes of conformer and of hydrogen bonds, the moves of protons away from an intermediate's centre or within the reactants' and products' complexes, and a metal's uptake of water are all taken to be fast.", "barriers_and_rates": "The barrier is the largest rise in free energy along the path, from the separate reactants, their complex, or any intermediate that is reached before that rise's top. B3LYP-D4, with estimated thermal terms, judges which minima off the path are so reached. But where such a minimum seemed deep enough to raise the barrier, and its way in lay within about 30 kJ/mol of that top, ωB97M-V at 25 °C settles it for all methods. Every method's barrier is along the path that is lowest by ωB97M-V, which needn't be its own lowest. Rates are Eyring's, with no tunnelling or recrossing. The continuum is that of pure water at 25 °C at every temperature, which is a rough stand-in for a hot or concentrated bath, and its own entropy is counted in the energy. Bringing molecules together costs a gas's entropy here, so a barrier from the separate reactants probably grows too fast with temperature, by roughly 15 kJ/mol in 100 K, and these rates give no reliable activation energy."}, "known_errors": "These calculations missed their check against measurements, in every method. On 31 measured rates of molecules in water, ωB97M-V's barriers are 13 kJ/mol (17%) off on average, which is over a hundredfold in rate. It orders 49 of 53 clearly different pairs of molecules' rates rightly, but its differences are about as far off as the measured ones are large. Against 19 etch rates of Si, Ge and their compounds, each taken as one site's barrier, it's 27 kJ/mol (30%) off, and orders only 16 of 21 clear pairs rightly, so it doesn't predict selectivities. Its 22 activation energies are 30 kJ/mol (51%) too low on average. No molecule tested an oxidation, fluoride's attack on Si, or any bond of Si or Ge but Si–O, and nothing tested HfO₂, ZrO₂, a low-k film or any III–V compound but AlN. For Si–N bonds, ωB97M-V's barriers are 38 kJ/mol (40%) too low on average against six etch rates of silicon nitride, and they wrongly make it faster than silica in dilute HF. In our own tests, three new searches in place of the one, with an earlier and less thorough way of following them up, moved 102 barriers by 4 kJ/mol (6%) on average, 13 of them by over 10, and by at most 26. Converging and vibrating the structures again in a triple-zeta basis on every atom moved 21 smaller cases' barriers by 1.2 kJ/mol (1.4%) on average, and by at most 4. The forces leave out the grid's response. Adding it, on a finer grid, moved 34 structures' free energies by 0.3 kJ/mol on average (0.4% of a typical barrier), and by at most 3.", "separate_reactants": {"about": "The zero of every level is the cluster alone at 1 mol/L, and the etchant together with its waters at 1 mol/L, each in the continuum.", "cluster": {"centre": "Si6", "centre's_charge": 1.73, "centre's_neighbours": [{"atoms": "Si6–N5", "group": "NH(Si), which leaves", "length_ang": 1.723, "bond_order": 0.77, "charge": -1.18, "hydrogen_bonds_accepted": 0}, {"atoms": "Si6–N7", "group": "NH₂", "length_ang": 1.727, "bond_order": 0.8, "charge": -1.05, "hydrogen_bonds_accepted": 0, "angle_from_the_leaving_atom": 104}, {"atoms": "Si6–N8", "group": "NH₂", "length_ang": 1.724, "bond_order": 0.79, "charge": -1.05, "hydrogen_bonds_accepted": 0, "angle_from_the_leaving_atom": 105}, {"atoms": "Si6–N9", "group": "NH₂", "length_ang": 1.725, "bond_order": 0.8, "charge": -1.06, "hydrogen_bonds_accepted": 0, "angle_from_the_leaving_atom": 121}], "highest_filled_eV": -9.007, "lowest_empty_eV": 0.826}, "etchant_with_its_waters": {"molecules": "F⁻ + 3 H₂O", "highest_filled_eV": -11.043, "imaginary_modes_counted_as_real_per_cm": ["44i"]}}, "mechanism": "associative: the centre takes a new group, and the bond breaks afterwards", "lowest_path_found": [{"point": "the reactants' complex", "molecules": "Si₂C₃H₁₆N₄ + F⁻ + 3 H₂O", "free_energy_at_25_C_kJ_per_mol": {"ωB97M-V": 27.5, "PBE0-D3(BJ)": 22.9, "r²SCAN-D4": 20.4, "LC-ωPBE-D3(BJ)": 29.4, "ωB97M-V in C-PCM": 36.1}, "energy_without_thermal_terms_by_ωB97M-V_kJ_per_mol": -44.8, "centre": "Si6", "centre's_charge": 1.74, "centre's_neighbours": [{"atoms": "Si6–N5", "group": "NH(Si), which leaves", "length_ang": 1.713, "bond_order": 0.81, "charge": -1.18, "hydrogen_bonds_accepted": 0}, {"atoms": "Si6–N7", "group": "NH₂", "length_ang": 1.721, "bond_order": 0.81, "charge": -1.04, "hydrogen_bonds_accepted": 0, "angle_from_the_leaving_atom": 106}, {"atoms": "Si6–N8", "group": "NH₂", "length_ang": 1.743, "bond_order": 0.76, "charge": -1.01, "hydrogen_bonds_accepted": 1, "angle_from_the_leaving_atom": 106}, {"atoms": "Si6–N9", "group": "NH₂", "length_ang": 1.739, "bond_order": 0.76, "charge": -1.03, "hydrogen_bonds_accepted": 1, "angle_from_the_leaving_atom": 115}]}, {"point": "saddle 1", "what": "Between the two ends of its descents, Si6–F10 forms.", "unstable_mode_per_cm": "147i", "that_mode_mostly_changes": ["Si6–F10"], "free_energy_at_25_C_kJ_per_mol": {"ωB97M-V": 73.1, "PBE0-D3(BJ)": 73.9, "r²SCAN-D4": 66.0, "LC-ωPBE-D3(BJ)": 79.7, "ωB97M-V in C-PCM": 75.7}, "energy_without_thermal_terms_by_ωB97M-V_kJ_per_mol": -5.5, "centre": "Si6", "centre's_charge": 1.72, "centre's_neighbours": [{"atoms": "Si6–N5", "group": "NH(Si), which leaves", "length_ang": 1.727, "bond_order": 0.78, "charge": -1.17, "hydrogen_bonds_accepted": 0}, {"atoms": "Si6–N7", "group": "NH₂", "length_ang": 1.733, "bond_order": 0.79, "charge": -1.05, "hydrogen_bonds_accepted": 0, "angle_from_the_leaving_atom": 117}, {"atoms": "Si6–N8", "group": "NH₂", "length_ang": 1.766, "bond_order": 0.7, "charge": -0.99, "hydrogen_bonds_accepted": 1, "angle_from_the_leaving_atom": 116}, {"atoms": "Si6–N9", "group": "NH₂", "length_ang": 1.784, "bond_order": 0.68, "charge": -1.0, "hydrogen_bonds_accepted": 1, "angle_from_the_leaving_atom": 106}, {"atoms": "Si6–F10", "group": "F", "length_ang": 2.293, "bond_order": 0.18, "charge": -0.74, "hydrogen_bonds_accepted": 1, "angle_from_the_leaving_atom": 81}], "other_imaginary_modes_counted_as_real_per_cm": ["9i"]}, {"point": "intermediate 1", "what": "an adduct", "molecules": "Si₂C₃H₁₆N₄F⁻ + 3 H₂O", "free_energy_at_25_C_kJ_per_mol": {"ωB97M-V": 53.7, "PBE0-D3(BJ)": 52.2, "r²SCAN-D4": 43.6, "LC-ωPBE-D3(BJ)": 60.0, "ωB97M-V in C-PCM": 57.6}, "energy_without_thermal_terms_by_ωB97M-V_kJ_per_mol": -27.2, "centre": "Si6", "centre's_charge": 1.73, "centre's_neighbours": [{"atoms": "Si6–N5", "group": "NH(Si), which leaves", "length_ang": 1.757, "bond_order": 0.73, "charge": -1.16, "hydrogen_bonds_accepted": 0}, {"atoms": "Si6–N7", "group": "NH₂", "length_ang": 1.783, "bond_order": 0.7, "charge": -1.0, "hydrogen_bonds_accepted": 1, "angle_from_the_leaving_atom": 117}, {"atoms": "Si6–N8", "group": "NH₂", "length_ang": 1.781, "bond_order": 0.7, "charge": -0.98, "hydrogen_bonds_accepted": 1, "angle_from_the_leaving_atom": 121}, {"atoms": "Si6–N9", "group": "NH₂", "length_ang": 1.857, "bond_order": 0.59, "charge": -1.0, "hydrogen_bonds_accepted": 1, "angle_from_the_leaving_atom": 92}, {"atoms": "Si6–F10", "group": "F", "length_ang": 1.786, "bond_order": 0.42, "charge": -0.68, "hydrogen_bonds_accepted": 0, "angle_from_the_leaving_atom": 88}]}, {"point": "saddle 2", "what": "Between the two ends of its descents, H35 moves from O13 to N5.", "unstable_mode_per_cm": "1057i", "that_mode_mostly_changes": ["O13–H35", "N5–H35"], "free_energy_at_25_C_kJ_per_mol": {"ωB97M-V": 80.6, "PBE0-D3(BJ)": 73.1, "r²SCAN-D4": 63.5, "LC-ωPBE-D3(BJ)": 80.8, "ωB97M-V in C-PCM": 89.1}, "energy_without_thermal_terms_by_ωB97M-V_kJ_per_mol": 1.5, "centre": "Si6", "centre's_charge": 1.74, "centre's_neighbours": [{"atoms": "Si6–N5", "group": "NH₂(Si), which leaves", "length_ang": 1.935, "bond_order": 0.49, "charge": -1.03, "hydrogen_bonds_accepted": 0}, {"atoms": "Si6–N7", "group": "NH₂", "length_ang": 1.76, "bond_order": 0.73, "charge": -0.99, "hydrogen_bonds_accepted": 1, "angle_from_the_leaving_atom": 92}, {"atoms": "Si6–N8", "group": "NH₂", "length_ang": 1.763, "bond_order": 0.73, "charge": -1.01, "hydrogen_bonds_accepted": 1, "angle_from_the_leaving_atom": 92}, {"atoms": "Si6–N9", "group": "NH₂", "length_ang": 1.766, "bond_order": 0.73, "charge": -1.01, "hydrogen_bonds_accepted": 1, "angle_from_the_leaving_atom": 90}, {"atoms": "Si6–F10", "group": "F", "length_ang": 1.769, "bond_order": 0.44, "charge": -0.68, "hydrogen_bonds_accepted": 0, "angle_from_the_leaving_atom": 178}], "other_changing_bonds": [{"atoms": "N5–H35", "length_ang": 1.264, "bond_order": 0.47}, {"atoms": "O13–H35", "length_ang": 1.269, "bond_order": 0.39}]}, {"point": "intermediate 2", "what": "an adduct", "molecules": "Si₂C₃H₁₇N₄F + OH⁻ + 2 H₂O", "free_energy_at_25_C_kJ_per_mol": {"ωB97M-V": 68.9, "PBE0-D3(BJ)": 68.1, "r²SCAN-D4": 59.1, "LC-ωPBE-D3(BJ)": 72.3, "ωB97M-V in C-PCM": 78.2}, "energy_without_thermal_terms_by_ωB97M-V_kJ_per_mol": -10.5, "centre": "Si6", "centre's_charge": 1.75, "centre's_neighbours": [{"atoms": "Si6–N5", "group": "NH₂(Si), which leaves", "length_ang": 2.028, "bond_order": 0.41, "charge": -0.94, "hydrogen_bonds_accepted": 0}, {"atoms": "Si6–N7", "group": "NH₂", "length_ang": 1.741, "bond_order": 0.77, "charge": -1.04, "hydrogen_bonds_accepted": 0, "angle_from_the_leaving_atom": 90}, {"atoms": "Si6–N8", "group": "NH₂", "length_ang": 1.769, "bond_order": 0.7, "charge": -1.02, "hydrogen_bonds_accepted": 1, "angle_from_the_leaving_atom": 89}, {"atoms": "Si6–N9", "group": "NH₂", "length_ang": 1.731, "bond_order": 0.79, "charge": -1.04, "hydrogen_bonds_accepted": 0, "angle_from_the_leaving_atom": 89}, {"atoms": "Si6–F10", "group": "F", "length_ang": 1.741, "bond_order": 0.46, "charge": -0.67, "hydrogen_bonds_accepted": 0, "angle_from_the_leaving_atom": 179}], "imaginary_modes_counted_as_real_per_cm": ["41i"]}, {"point": "saddle 3", "what": "Between the two ends of its descents, Si6–N5 breaks.", "unstable_mode_per_cm": "73i", "that_mode_mostly_changes": ["N5–Si6"], "free_energy_at_25_C_kJ_per_mol": {"ωB97M-V": 80.6, "PBE0-D3(BJ)": 79.9, "r²SCAN-D4": 71.0, "LC-ωPBE-D3(BJ)": 88.3, "ωB97M-V in C-PCM": 96.6}, "energy_without_thermal_terms_by_ωB97M-V_kJ_per_mol": 6.2, "centre": "Si6", "centre's_charge": 1.81, "centre's_neighbours": [{"atoms": "Si6–N5", "group": "NH₂(Si), which leaves", "length_ang": 2.573, "bond_order": 0.17, "charge": -0.98, "hydrogen_bonds_accepted": 0}, {"atoms": "Si6–N7", "group": "NH₂", "length_ang": 1.738, "bond_order": 0.76, "charge": -1.02, "hydrogen_bonds_accepted": 1, "angle_from_the_leaving_atom": 79}, {"atoms": "Si6–N8", "group": "NH₂", "length_ang": 1.729, "bond_order": 0.76, "charge": -1.01, "hydrogen_bonds_accepted": 1, "angle_from_the_leaving_atom": 85}, {"atoms": "Si6–N9", "group": "NH₂", "length_ang": 1.715, "bond_order": 0.82, "charge": -1.04, "hydrogen_bonds_accepted": 0, "angle_from_the_leaving_atom": 81}, {"atoms": "Si6–F10", "group": "F", "length_ang": 1.668, "bond_order": 0.55, "charge": -0.63, "hydrogen_bonds_accepted": 0, "angle_from_the_leaving_atom": 179}]}, {"point": "the products' complex", "molecules": "SiH₇N₃OF⁻ + SiC₃H₁₁N + 2 H₂O", "free_energy_at_25_C_kJ_per_mol": {"ωB97M-V": 14.7, "PBE0-D3(BJ)": 16.4, "r²SCAN-D4": 2.1, "LC-ωPBE-D3(BJ)": 23.4, "ωB97M-V in C-PCM": 22.6}, "energy_without_thermal_terms_by_ωB97M-V_kJ_per_mol": -63.2, "centre": "Si6", "centre's_charge": 1.77, "centre's_neighbours": [{"atoms": "Si6–N5", "group": "NH₂(Si), which leaves", "length_ang": 4.071, "bond_order": 0, "charge": -1.01, "hydrogen_bonds_accepted": 1}, {"atoms": "Si6–N7", "group": "NH₃", "length_ang": 2.141, "bond_order": 0.31, "charge": -0.77, "hydrogen_bonds_accepted": 0}, {"atoms": "Si6–N8", "group": "NH₂", "length_ang": 1.758, "bond_order": 0.72, "charge": -1.04, "hydrogen_bonds_accepted": 1}, {"atoms": "Si6–N9", "group": "NH₂", "length_ang": 1.751, "bond_order": 0.75, "charge": -1.06, "hydrogen_bonds_accepted": 0}, {"atoms": "Si6–F10", "group": "F", "length_ang": 1.738, "bond_order": 0.47, "charge": -0.67, "hydrogen_bonds_accepted": 0}, {"atoms": "Si6–O12", "group": "O", "length_ang": 1.617, "bond_order": 0.89, "charge": -1.1, "hydrogen_bonds_accepted": 2}]}], "barrier": {"at_25_C_kJ_per_mol": {"ωB97M-V": 80.6, "PBE0-D3(BJ)": 79.9, "r²SCAN-D4": 71.0, "LC-ωPBE-D3(BJ)": 88.3, "ωB97M-V in C-PCM": 96.6}, "range_over_the_methods_kJ_per_mol": 25.6, "that_range_as_percent_of_ωB97M-V's_barrier": 32, "by_ωB97M-V_it_runs": "from the separate reactants to saddle 3", "its_parts_by_ωB97M-V_kJ_per_mol": {"energy_in_a_vacuum": 63.8, "the_continuum": -57.6, "zero_point_energy": 13.3, "thermal_enthalpy": -5.7, "minus_T_times_entropy": 66.9}, "the_same_rise_by_the_structures'_B3LYP-D4_kJ_per_mol": 93.5}, "rates": [{"celsius": 25, "barrier_by_ωB97M-V_kJ_per_mol": 80.6, "log10_of_the_rate_per_second_with_1_mol_per_L_of_etchant": {"ωB97M-V": -1.3, "PBE0-D3(BJ)": -1.2, "r²SCAN-D4": 0.4, "LC-ωPBE-D3(BJ)": -2.7, "ωB97M-V in C-PCM": -4.1}, "log10_of_the_dilute_rate_constant_from_the_separate_reactants_by_ωB97M-V_L_per_mol_s": -1.3}, {"celsius": 80, "barrier_by_ωB97M-V_kJ_per_mol": 94.0, "log10_of_the_rate_per_second_with_1_mol_per_L_of_etchant": {"ωB97M-V": -1.0, "PBE0-D3(BJ)": -0.7, "r²SCAN-D4": 0.6, "LC-ωPBE-D3(BJ)": -2.0, "ωB97M-V in C-PCM": -3.2}}], "net_reaction": {"about": "That bond's reaction with the neutral reagent, between separate molecules in the continuum with no explicit water, each at 1 mol/L but for water, which is pure. Against eight measured equilibria, ωB97M-V's net reactions are 28 kJ/mol (109%) too favourable for the four in which HF replaces a borate's OH, and 6 (47%) off on average for the rest. Against the NBS tables (Wagman et al., J. Phys. Chem. Ref. Data 11, Suppl. 2, 1982), ωB97M-V in SMD hydrates a lone HF 14 kJ/mol (43%) too weakly, and a water 4 kJ/mol (16%) too strongly, which by itself makes the side with HF too high.", "smiles": "C[Si](C)(C)N[Si](N)(N)N + F >> C[Si](C)(C)N + N[Si](N)(N)F", "free_energy_at_25_C_kJ_per_mol": {"ωB97M-V": -88.1, "PBE0-D3(BJ)": -83.1, "r²SCAN-D4": -92.2, "LC-ωPBE-D3(BJ)": -83.0, "CCSD(T)": -85.9, "ωB97M-V in C-PCM": -90.5}, "energy_without_thermal_terms_by_ωB97M-V_kJ_per_mol": -71.6}, "starts_in_the_search": 9832, "series": ["Si(NH₂)₃ bound to N, in which what changes is the group that leaves", "Si(NH₂)₃–NHSi(CH₃)₃ with each etchant"], "structures_ang": {"the separate cluster": ["C 1.235 0.379 2.155", "Si -0.045 -0.573 1.170", "C -0.104 -2.341 1.786", "C -1.716 0.245 1.397", "N 0.370 -0.636 -0.523", "Si 0.193 0.530 -1.779", "N 1.139 -0.093 -3.084", "N 0.550 2.041 -1.030", "N -1.343 0.819 -2.511", "H 0.979 0.383 3.228", "H 2.234 -0.076 2.045", "H 1.301 1.427 1.822", "H -0.340 -2.372 2.862", "H -0.872 -2.925 1.252", "H 0.867 -2.844 1.640", "H -1.987 0.292 2.465", "H -1.710 1.275 1.005", "H -2.504 -0.315 0.868", "H 0.616 -1.569 -0.855", "H 1.123 0.389 -3.980", "H 2.072 -0.453 -2.896", "H 0.415 2.905 -1.552", "H 1.350 2.121 -0.409", "H -2.069 1.285 -1.971", "H -1.752 0.103 -3.107"], "the reactants' complex": ["C -2.450 -0.337 1.292", "Si -1.683 0.210 -0.326", "C -1.774 2.079 -0.455", "C -2.649 -0.546 -1.742", "N -0.027 -0.344 -0.328", "Si 1.273 0.073 -1.362", "N 0.573 0.437 -2.891", "N 2.437 -1.218 -1.232", "N 2.187 1.472 -0.880", "F 0.975 -0.687 2.528", "O 1.492 1.835 1.918", "O 3.251 -1.497 1.497", "O -0.608 -2.223 3.857", "H -3.510 -0.034 1.334", "H -1.934 0.113 2.155", "H -2.409 -1.434 1.401", "H -2.821 2.428 -0.444", "H -1.308 2.435 -1.388", "H -1.247 2.554 0.390", "H -3.710 -0.249 -1.681", "H -2.603 -1.648 -1.707", "H -2.268 -0.221 -2.723", "H 0.283 -0.650 0.603", "H 1.161 0.852 -3.611", "H -0.094 -0.206 -3.311", "H 3.296 -1.108 -1.773", "H 2.072 -2.156 -1.403", "H 1.942 2.368 -1.301", "H 3.201 1.389 -0.827", "H 1.724 1.751 0.961", "H 1.272 0.907 2.186", "H 2.411 -1.214 1.944", "H 3.030 -1.404 0.537", "H -1.479 -2.107 3.451", "H -0.006 -1.619 3.332"], "saddle 1": ["C -3.259 0.739 -0.483", "Si -2.077 -0.382 -1.417", "C -1.480 0.537 -2.942", "C -3.000 -1.921 -1.962", "N -0.763 -0.918 -0.422", "Si 0.442 -0.084 0.493", "N 0.140 0.111 2.188", "N 2.110 -0.298 -0.047", "N 0.287 1.634 0.039", "F 0.850 -2.229 1.197", "O 2.822 -2.177 2.867", "O 3.710 0.474 2.007", "O 2.301 2.961 1.467", "H -3.667 0.228 0.405", "H -4.107 1.032 -1.126", "H -2.765 1.663 -0.142", "H -0.968 1.477 -2.682", "H -0.777 -0.082 -3.525", "H -2.332 0.791 -3.597", "H -3.385 -2.483 -1.094", "H -3.858 -1.657 -2.602", "H -2.344 -2.595 -2.538", "H -0.732 -1.923 -0.260", "H 3.220 -1.300 2.705", "H 0.341 -0.675 2.797", "H 3.157 0.182 1.205", "H 2.355 -1.267 -0.243", "H 0.432 1.841 -0.949", "H -0.593 2.073 0.308", "H 0.453 0.981 2.614", "H 2.056 -2.212 2.221", "H 2.358 0.270 -0.859", "H 4.628 0.476 1.696", "H 2.873 2.216 1.740", "H 1.573 2.517 0.941"], "intermediate 1": ["C 3.104 0.598 -0.301", "Si 1.631 0.053 0.733", "C 1.325 1.380 2.028", "C 2.098 -1.541 1.607", "N 0.319 -0.149 -0.384", "Si -1.368 -0.588 -0.164", "N -1.784 -2.319 -0.277", "N -2.568 0.616 0.367", "N -1.753 -0.235 -1.946", "F -1.015 -0.870 1.564", "O 0.623 -3.148 -1.382", "O -1.242 2.401 -2.469", "O -1.479 3.129 0.310", "H 3.371 -0.166 -1.050", "H 3.990 0.771 0.333", "H 2.889 1.537 -0.840", "H 0.405 1.186 2.600", "H 1.235 2.374 1.556", "H 2.166 1.430 2.740", "H 1.269 -1.921 2.222", "H 2.966 -1.373 2.268", "H 2.374 -2.325 0.883", "H -1.257 2.786 -1.570", "H -2.486 -2.572 -0.970", "H -1.990 -2.797 0.599", "H -2.947 0.472 1.302", "H -3.340 0.795 -0.274", "H -1.194 -0.804 -2.585", "H -2.726 -0.428 -2.193", "H 1.038 -2.275 -1.272", "H -0.277 -2.972 -0.974", "H -1.435 1.417 -2.302", "H 0.518 0.246 -1.301", "H -0.618 3.101 0.752", "H -1.842 2.188 0.390"], "saddle 2": ["C -1.877 1.748 -1.802", "Si -1.337 1.018 -0.167", "C -2.699 -0.077 0.502", "C -0.992 2.392 1.056", "N 0.101 0.027 -0.507", "Si 1.534 -0.466 0.695", "N 0.410 -1.037 1.922", "N 2.205 1.165 0.650", "N 2.161 -1.574 -0.528", "F 2.876 -0.944 1.744", "O -0.714 -3.392 0.749", "O 3.663 0.514 -1.740", "O -0.711 -2.095 -1.624", "H -1.084 2.382 -2.233", "H -2.778 2.371 -1.674", "H -2.112 0.955 -2.530", "H -2.924 -0.900 -0.194", "H -2.464 -0.519 1.483", "H -3.615 0.526 0.623", "H -0.607 2.006 2.013", "H -1.930 2.935 1.262", "H -0.267 3.122 0.661", "H 0.583 0.472 -1.296", "H 0.811 -1.184 2.847", "H -0.492 -0.582 2.029", "H 2.846 1.409 1.402", "H 1.580 1.947 0.475", "H 1.493 -1.997 -1.169", "H 2.800 -2.289 -0.188", "H -0.294 -2.650 1.255", "H -0.779 -3.000 -0.165", "H 3.242 -0.361 -1.539", "H 3.300 1.018 -0.971", "H -1.593 -1.916 -1.981", "H -0.336 -1.024 -1.057"], "intermediate 2": ["C -1.920 1.602 -0.631", "Si -0.463 1.547 0.524", "C -1.047 1.354 2.287", "C 0.572 3.096 0.388", "N 0.621 0.136 0.170", "Si 1.006 -0.639 -1.664", "N 1.307 0.958 -2.288", "N 2.339 -1.564 -0.958", "N -0.584 -1.322 -1.666", "F 1.318 -1.340 -3.227", "O 1.236 -3.755 0.467", "O -0.291 -2.039 1.762", "O -2.738 -1.969 0.978", "H -2.535 2.480 -0.373", "H -2.551 0.706 -0.535", "H -1.606 1.695 -1.680", "H -1.695 0.472 2.402", "H -0.198 1.248 2.982", "H -1.625 2.244 2.588", "H 1.507 3.002 0.965", "H 0.830 3.351 -0.651", "H 0.004 3.944 0.806", "H 1.533 0.382 0.571", "H 1.667 -3.075 -0.113", "H 1.600 1.716 -1.680", "H 3.024 -1.887 -1.641", "H 2.845 -1.159 -0.172", "H -1.162 -1.413 -0.838", "H -0.804 -2.041 -2.347", "H 1.793 1.021 -3.179", "H 0.642 -3.173 1.036", "H 0.301 -0.675 0.764", "H -0.181 -1.898 2.712", "H -1.770 -1.973 1.325", "H -2.979 -1.033 0.919"], "saddle 3": ["C -0.978 -2.610 1.111", "Si -0.980 -1.621 -0.473", "C -2.439 -2.126 -1.530", "C 0.607 -1.862 -1.433", "N -1.081 0.097 -0.059", "Si 0.124 1.325 1.854", "N -0.304 2.662 0.828", "N 1.531 0.476 1.316", "N -1.134 0.598 2.765", "F 0.869 2.139 3.105", "O 0.135 2.353 -2.006", "O 3.322 2.117 -0.252", "O 2.491 1.400 -2.642", "H -0.930 -3.689 0.886", "H -1.898 -2.432 1.693", "H -0.115 -2.353 1.745", "H -2.391 -3.199 -1.780", "H -3.390 -1.943 -1.002", "H -2.459 -1.557 -2.475", "H 0.637 -1.198 -2.312", "H 1.509 -1.668 -0.831", "H 0.668 -2.903 -1.792", "H -2.033 0.387 0.178", "H 0.052 3.560 1.160", "H -1.301 2.772 0.645", "H 1.421 -0.270 0.637", "H 2.144 0.151 2.065", "H -1.623 -0.230 2.445", "H -1.036 0.596 3.778", "H 0.132 2.496 -1.030", "H 1.045 1.961 -2.235", "H 3.031 1.832 -1.182", "H 2.713 1.613 0.337", "H -0.793 0.693 -0.842", "H 2.454 0.433 -2.672"], "the products' complex": ["C 0.861 -1.097 1.619", "Si -0.299 -2.299 0.777", "C 0.470 -3.999 0.642", "C -1.889 -2.409 1.767", "N -0.558 -1.714 -0.848", "Si -0.192 2.291 -1.484", "N -0.283 2.827 0.587", "N -1.550 1.234 -1.119", "N -0.484 3.990 -1.789", "F -0.334 1.920 -3.175", "O 2.836 1.930 0.780", "O 1.307 1.730 -1.259", "O 1.824 -0.724 -2.050", "H 1.056 -1.407 2.659", "H 1.826 -1.033 1.092", "H 0.422 -0.086 1.648", "H 0.651 -4.431 1.640", "H -0.195 -4.688 0.094", "H 1.433 -3.958 0.106", "H -2.374 -1.421 1.841", "H -1.698 -2.771 2.792", "H -2.605 -3.102 1.291", "H -0.928 -0.752 -0.926", "H -1.131 3.330 0.863", "H 0.514 3.414 0.844", "H -2.099 1.380 -0.277", "H -2.179 1.040 -1.896", "H -0.190 4.695 -1.118", "H -0.308 4.322 -2.735", "H 2.547 1.233 1.386", "H 1.046 -1.202 -1.669", "H 2.192 1.857 -0.022", "H -1.105 -2.322 -1.459", "H 1.638 0.233 -1.780", "H -0.222 1.993 1.175"]}, "run_times": ["search by a learned potential (OrbMol-v2) plus a model of solvation (35 atoms): 926 s on 32 vCPUs (Intel Xeon).", "convergence of saddles, with the descents to their ends, by B3LYP-D4 in C-PCM water, in PySCF, 3 runs (35 atoms): 817 to 1,203 s each on 16 vCPUs (AMD EPYC, Intel Xeon).", "relaxation of the lowest candidates by B3LYP-D4 in C-PCM water, in PySCF, 4 runs (35 atoms): 556 to 662 s each on 16 vCPUs (AMD EPYC).", "vibrations by B3LYP-D4 in C-PCM water, in PySCF, 7 runs (35 atoms): 715 to 1,309 s each on 32 vCPUs (AMD EPYC, Intel Xeon).", "search by a learned potential (OrbMol-v2) plus a model of solvation, 4 runs (10 to 25 atoms): 29 to 501 s each on 16 vCPUs (AMD EPYC, Intel Xeon).", "relaxation of the lowest candidates by B3LYP-D4 in C-PCM water, in PySCF (25 atoms): 354 s on 8 vCPUs (AMD EPYC).", "vibrations by B3LYP-D4 in C-PCM water, in PySCF (25 atoms): 541 s on 16 vCPUs (Intel Xeon).", "relaxation of the lowest candidates by B3LYP-D4 in C-PCM water, in PySCF, 4 runs (2 to 16 atoms): 12 to 149 s each on 4 vCPUs (AMD EPYC, Intel Xeon).", "vibrations by B3LYP-D4 in C-PCM water, in PySCF, 4 runs (2 to 16 atoms): 7 to 258 s each on 4 vCPUs (AMD EPYC, Intel Xeon).", "search by a learned potential (OrbMol-v2) plus a model of solvation (2 atoms): 11 s on 4 vCPUs (AMD EPYC).", "def2-TZVPD single points in PySCF, in four functionals in SMD water, and in ωB97M-V also in C-PCM and a vacuum, 7 runs (35 atoms): 687 to 1,996 s each on 8 vCPUs (AMD EPYC, Intel Xeon).", "def2-TZVPD single points in PySCF, in four functionals in SMD water, and in ωB97M-V also in C-PCM and a vacuum, 5 runs (2 to 25 atoms): 11 to 712 s each on 4 vCPUs (AMD EPYC, Intel Xeon)."]}